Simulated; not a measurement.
{"formula": "C5H3Br2Cl2HgN", "space_group": "P2_1/c", "property": "orbital make-up of the electronic states", "method": {"name": "r²SCAN+rVV10, with Löwdin's projections of the states", "program": "our DFT code", "known_error": "In our tests on 61 crystals, our DFT code and VASP agreed within 0.05 eV on a centre and 1 point on a share nine times in ten, but another choice of orbitals often changes a share by 10 to 60% of itself, and typically moves a centre by 0.1 eV, or by 0.3 for an early metal's d and 0.7 for a metal's p."}, "notes": ["Our DFT code projects the states on free atoms' orbitals, made orthogonal by Löwdin's method, and our own script averages over energy, so counts and shares are approximate.", "A shell's centre is the mean energy of the middle 80% of its filled states, over all its element's atoms, and its marks are the means around their 10% and 90% points. Its count includes its share of the bonds, so a formally empty shell has one too.", "What a shell has below the lowest energy that is counted, as in the 2s bands of N, O and F, is left out, so its count can be short.", "Energies are from the valence-band top, and states are counted down to −12 eV, or −17 for Hg 5d. A shell may have gaps between its marks, so its centre is a mean and needn't be a level. Weight in a distant band can pull a mark far out, and the centre too.", "The shares of the highest filled and the lowest empty state are means over any states that are degenerate with them. Those within 0.3 eV can differ, since a flatter band nearby can outweigh that state.", "The rest of the states lies in shells that aren't named, such as most elements' outer s, or in no orbital, as between the atoms. At the lowest empty state it is so large that the named shells are a poor description. Most metals' empty p shells aren't projected on, so their neighbours' counts and shares take in part of that weight.", "These states are calculated without spin–orbit coupling, which would split Br 4p and Hg 5d.", "The remaining notes are on the crystal's structure and ground state.", "In a crystal of molecules, the gap in r²SCAN+rVV10 was typically 35 to 45% narrower than by G₀W₀ in our tests."], "values": {"filled_shells": {"Hg 5d": {"electrons_per_atom": 9.9, "centre_eV": -5.41, "lower_mark_eV": -6.0, "upper_mark_eV": -4.0}, "C 2p": {"electrons_per_atom": 2.7, "centre_eV": -5.26, "lower_mark_eV": -9.9, "upper_mark_eV": -0.9}, "N 2p": {"electrons_per_atom": 3.5, "centre_eV": -4.07, "lower_mark_eV": -8.9, "upper_mark_eV": -0.9}, "H 1s": {"electrons_per_atom": 0.7, "centre_eV": -6.0, "lower_mark_eV": -9.7, "upper_mark_eV": -3.5}, "Br 4p": {"electrons_per_atom": 5.5, "centre_eV": -1.26, "lower_mark_eV": -3.7, "upper_mark_eV": -0.3}, "Cl 3p": {"electrons_per_atom": 5.0, "centre_eV": -2.98, "lower_mark_eV": -6.3, "upper_mark_eV": -0.9}}, "shares_within_0.3_eV_of_the_valence_band_top_percent": {"Br 4p": 66, "C 2p": 13, "Cl 3p": 8, "Hg 5d": 6, "N 2p": 3, "the rest": 3}, "shares_within_0.3_eV_of_the_conduction_band_bottom_percent": {"C 2p": 27, "Br 4p": 21, "N 2p": 11, "Hg 5d": 1, "Cl 3p": 1, "H 1s": 1, "the rest": 39}, "shares_of_the_highest_filled_state_percent": {"Br 4p": 85, "Hg 5d": 8, "N 2p": 2, "Cl 3p": 1, "C 2p": 1, "the rest": 3}, "shares_of_the_lowest_empty_state_percent": {"Br 4p": 32, "C 2p": 6, "Hg 5d": 2, "N 2p": 2, "H 1s": 1, "the rest": 56}}, "structure": {"cell": {"a": 3.997, "b": 17.559, "c": 13.548, "beta": 88.72}, "sites": [["Hg", "4e", 0.1403, 0.2342, 0.0527], ["C", "4e", 0.0232, 0.5147, 0.7366], ["C", "4e", 0.083, 0.5889, 0.8845], ["C", "4e", 0.1376, 0.5219, 0.8321], ["C", "4e", 0.1457, 0.0765, 0.8023], ["C", "4e", 0.1949, 0.1422, 0.7466], ["N", "4e", 0.0806, 0.1471, 0.6551], ["H", "4e", 0.0637, 0.037, 0.1946], ["H", "4e", 0.1708, 0.5959, 0.9591], ["H", "4e", 0.3278, 0.191, 0.7754], ["Br", "4e", 0.2288, 0.7258, 0.0845], ["Br", "4e", 0.5294, 0.164, 0.163], ["Cl", "4e", 0.2993, 0.071, 0.9201], ["Cl", "4e", 0.3421, 0.0528, 0.3867]], "relaxed_in": "r²SCAN+rVV10", "starting_structure": "a measured one from the Crystallography Open Database"}, "ground_state": {"method": "r²SCAN+rVV10", "program": "our DFT code", "energy_above_hull_meV_per_atom": 223, "magnetic_order": "none"}, "notes_on_the_results": {"notes": ["The remaining notes are on the crystal's structure and ground state.", "Its volume ends 5% smaller than in the measured structure from which it began. The calculation leaves out thermal and zero-point expansion."]}, "run_times": {"this_property": ["Our DFT code, r²SCAN+rVV10 single point with density of states (56 atoms, 63 k-points, 224-point k-mesh for the density of states): 4.0 min on 16 vCPUs (Intel Xeon)."]}}